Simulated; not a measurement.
{"material": "amorphous P₀.₉Hf₀.₁O₂.₄₅ on GaN", "family": "amorphous insulators on GaN and silicon carbide", "design": {"channel": "GaN", "host": "P", "guest": "Hf", "share": 0.1, "nitrogen": 0}, "what": "one cell of amorphous P₀.₉Hf₀.₁O₂.₄₅", "formula": "Hf3O76P28", "method": "Quenched from the melt with the learned potential PET-MAD, which also gave the vibrations, and relaxed with its cell in r²SCAN (our DFT code). The gap with vibrations is from one snapshot, so its difference from the gap at rest is noisy. A gap is at Γ. It passes over one filled level for every 20 anions, and up to as many empty ones that are spread over fewer than ten atoms. The optical permittivity is from r²SCAN in VASP.", "check_against_measurements": {"summary": "Barriers for holes were compared with 18 photoemission values from three groups, mostly of simple oxides on GaN. A change of insulator within one group's values was 0.63 eV off, against 1.03 eV for predicting no change, but among the metal oxides alone it was hardly better than predicting no change. Barriers for electrons failed the same check (1.6 eV off, no better than no change), and oxynitrides, the interface's own dipole and the other properties are unchecked.", "properties": {"barrier for holes": {"bar": "missed, with an error in a change of 0.63 eV, where 0.5 was allowed and predicting no change gives 1.03", "least_change_taken_as_resolved": "0.65 eV"}}, "failed": {"barrier for electrons": "an error in a change of 1.63 eV, against a bar of 0.50 and 1.60 for predicting no change"}}, "known_limit": "Against 12 measured cases on GaN and SiC, ten of this method's conduction edges were within about 0.8 eV, as often high as low. MgO's was about 3 eV too low, and that of an oxide of Al and Ti 1.5 eV too high. So a change in the barrier for electrons between insulators was no better than predicting none.", "caveats": ["By our own rule, a cell is partly crystallised if its cations' strongest Bragg peak is over half a perfect crystal's. Glassy ones have 0.15 to 0.4 of it, and some lie between.", "The hybrid's gaps of these glasses can miss those of real films by about 2 eV either way. Silica's is 9.9 eV against a measured 8.9 (Afanas'ev and Stesmans, 2000), and MgO's barriers on GaN are 2.3 eV for holes and 0.1 for electrons, against a measured 1.2 and 2.8 (Supardan and colleagues, 2019)."], "quench_ps": 14.4, "partly_crystallised": false, "density_g_cm3": 2.591, "optical_permittivity_zz": 2.202, "gap_ev": {"r2scan": 5.559, "hse06": 6.74, "dielectric_dependent_pbe0": 9.739, "dielectric_dependent_pbe0_with_vibrations": 8.566}, "cations": {"Hf": {"anions_around": 6.667, "median_bond_angstrom": 2.128}, "P": {"anions_around": 4.0, "median_bond_angstrom": 1.56}}, "largest_force_left_ev_angstrom": 0.386, "structure_from_learned_potential": {"lattice_angstrom": [[12.325, 0.0, 0.0], [0.0, 12.325, 0.0], [0.0, 0.0, 12.325]], "sites_fractional": [["O", 0.126, 0.8297, 0.7369], ["Hf", 0.651, 0.6663, 0.5824], ["P", 0.1648, 0.936, 0.4195], ["O", 0.9209, 0.6218, 0.6811], ["P", 0.7715, 0.4813, 0.1148], ["O", 0.5602, 0.5403, 0.5287], ["P", 0.0026, 0.1549, 0.9534], ["O", 0.5655, 0.4957, 0.928], ["O", 0.8571, 0.1866, 0.5588], ["O", 0.5057, 0.7168, 0.673], ["O", 0.1178, 0.378, 0.7778], ["P", 0.7984, 0.2673, 0.6487], ["O", 0.8339, 0.3834, 0.3802], ["O", 0.7468, 0.0198, 0.4872], ["O", 0.8564, 0.8986, 0.7729], ["O", 0.9274, 0.2595, 0.9395], ["O", 0.1701, 0.0769, 0.7067], ["O", 0.034, 0.1272, 0.2353], ["Hf", 0.1001, 0.6759, 0.38], ["P", 0.4509, 0.7617, 0.573], ["P", 0.1979, 0.2288, 0.4345], ["P", 0.8071, 0.8683, 0.1021], ["O", 0.227, 0.1865, 0.5523], ["O", 0.7227, 0.6423, 0.7273], ["O", 0.1227, 0.8215, 0.441], ["O", 0.6243, 0.9229, 0.3009], ["O", 0.7233, 0.5696, 0.0413], ["P", 0.0104, 0.1077, 0.356], ["P", 0.2463, 0.0673, 0.604], ["O", 0.1952, 0.7866, 0.93], ["O", 0.2929, 0.7063, 0.0829], ["O", 0.7205, 0.2111, 0.7157], ["O", 0.8471, 0.408, 0.0393], ["O", 0.8696, 0.5499, 0.174], ["O", 0.2382, 0.4452, 0.622], ["O", 0.9444, 0.0545, 0.9696], ["P", 0.2037, 0.4703, 0.7567], ["O", 0.7312, 0.2315, 0.0189], ["P", 0.0281, 0.2372, 0.1631], ["P", 0.8369, 0.6218, 0.7717], ["O", 0.2545, 0.9562, 0.3473], ["O", 0.859, 0.7099, 0.8635], ["O", 0.0842, 0.1637, 0.8573], ["O", 0.0396, 0.4362, 0.5651], ["P", 0.8834, 0.837, 0.8686], ["P", 0.7927, 0.1249, 0.4668], ["O", 0.8888, 0.1203, 0.3727], ["O", 0.2136, 0.6737, 0.268], ["O", 0.5056, 0.0026, 0.9853], ["O", 0.3371, 0.785, 0.5556], ["P", 0.1556, 0.4501, 0.529], ["O", 0.7652, 0.5713, 0.4916], ["O", 0.4223, 0.4417, 0.4079], ["O", 0.7401, 0.3528, 0.5649], ["O", 0.9016, 0.2411, 0.1393], ["O", 0.1572, 0.8601, 0.1224], ["O", 0.5364, 0.5614, 0.125], ["O", 0.5397, 0.7647, 0.4877], ["O", 0.8199, 0.8674, 0.976], ["O", 0.6229, 0.3902, 0.4054], ["P", 0.5252, 0.6285, 0.2264], ["O", 0.3047, 0.48, 0.8153], ["O", 0.0056, 0.837, 0.9098], ["P", 0.8301, 0.6681, 0.4514], ["P", 0.2925, 0.6264, 0.1841], ["P", 0.7379, 0.3452, 0.4367], ["O", 0.5834, 0.7043, 0.981], ["O", 0.0465, 0.9917, 0.3806], ["O", 0.7722, 0.7617, 0.5077], ["O", 0.7045, 0.4223, 0.1907], ["O", 0.1678, 0.5517, 0.4597], ["O", 0.5958, 0.7319, 0.2264], ["P", 0.5927, 0.8639, 0.2049], ["P", 0.8801, 0.6661, 0.2193], ["P", 0.532, 0.481, 0.423], ["O", 0.4828, 0.878, 0.1495], ["O", 0.2877, 0.513, 0.1557], ["O", 0.3577, 0.0352, 0.6184], ["O", 0.894, 0.3287, 0.6947], ["O", 0.9963, 0.6848, 0.2475], ["O", 0.717, 0.2162, 0.4178], ["O", 0.1493, 0.9763, 0.8832], ["O", 0.952, 0.6614, 0.4571], ["O", 0.3381, 0.8904, 0.015], ["O", 0.6807, 0.8691, 0.1087], ["P", 0.2406, 0.8201, 0.0493], ["P", 0.1202, 0.8535, 0.8515], ["Hf", 0.9858, 0.4646, 0.7225], ["O", 0.0682, 0.1913, 0.4299], ["O", 0.0761, 0.3303, 0.2153], ["O", 0.1216, 0.5646, 0.7405], ["O", 0.4065, 0.6625, 0.2454], ["O", 0.5682, 0.5681, 0.3283], ["O", 0.0783, 0.1941, 0.0539], ["O", 0.3679, 0.0531, 0.1403], ["P", 0.5933, 0.5872, 0.9963], ["P", 0.8363, 0.2796, 0.0318], ["O", 0.2586, 0.1894, 0.3429], ["O", 0.8575, 0.513, 0.8277], ["P", 0.4258, 0.9773, 0.0695], ["O", 0.8691, 0.9423, 0.1688], ["P", 0.1887, 0.0882, 0.8338], ["O", 0.187, 0.3538, 0.449], ["O", 0.8363, 0.7411, 0.1296], ["O", 0.1679, 0.9914, 0.5358], ["O", 0.2915, 0.1278, 0.8716], ["O", 0.8048, 0.6803, 0.3203]]}, "structure_after_r2scan": {"lattice_angstrom": [[12.06, -0.81, -0.859], [-0.81, 12.118, -0.337], [-0.859, -0.337, 11.61]], "sites_fractional": [["O", 0.146, 0.872, 0.7702], ["Hf", 0.6604, 0.6843, 0.459], ["P", 0.1686, 0.9783, 0.439], ["O", 0.9285, 0.6581, 0.6469], ["P", 0.7534, 0.4691, 0.0516], ["O", 0.5854, 0.5222, 0.4407], ["P", 0.0209, 0.1789, 0.0144], ["O", 0.5293, 0.4496, 0.8045], ["O", 0.8287, 0.1736, 0.6067], ["O", 0.5457, 0.7903, 0.5101], ["O", 0.1042, 0.4237, 0.8025], ["P", 0.7785, 0.2728, 0.6769], ["O", 0.822, 0.3324, 0.4003], ["O", 0.7245, 0.9784, 0.5192], ["O", 0.9002, 0.0004, 0.8085], ["O", 0.9174, 0.2344, 0.9558], ["O", 0.1731, 0.1296, 0.7546], ["O", 0.9711, 0.1817, 0.2789], ["Hf", 0.1604, 0.7032, 0.3671], ["P", 0.449, 0.7691, 0.4087], ["P", 0.187, 0.2684, 0.4837], ["P", 0.8236, 0.8439, 0.0898], ["O", 0.2518, 0.225, 0.5957], ["O", 0.7175, 0.6693, 0.6314], ["O", 0.1259, 0.8558, 0.4296], ["O", 0.6707, 0.7731, 0.2989], ["O", 0.6886, 0.5368, 0.9657], ["P", 0.9916, 0.129, 0.3958], ["P", 0.2508, 0.1087, 0.6563], ["O", 0.2051, 0.8385, 0.9854], ["O", 0.2965, 0.7054, 0.095], ["O", 0.7148, 0.2305, 0.765], ["O", 0.7868, 0.3699, 0.9739], ["O", 0.877, 0.5444, 0.0832], ["O", 0.2411, 0.5275, 0.6871], ["O", 0.998, 0.0666, 0.0494], ["P", 0.1971, 0.5267, 0.8188], ["O", 0.726, 0.1646, 0.0242], ["P", 0.9996, 0.2982, 0.2207], ["P", 0.8289, 0.6713, 0.7102], ["O", 0.271, 0.0225, 0.3972], ["O", 0.8439, 0.7912, 0.7785], ["O", 0.1053, 0.2044, 0.9261], ["O", 0.0404, 0.4872, 0.5814], ["P", 0.8941, 0.8952, 0.8614], ["P", 0.7715, 0.09, 0.5011], ["O", 0.8773, 0.0863, 0.4284], ["O", 0.2427, 0.6078, 0.2657], ["O", 0.5552, 0.0223, 0.211], ["O", 0.3299, 0.7672, 0.4338], ["P", 0.1635, 0.5058, 0.5688], ["O", 0.788, 0.5733, 0.4228], ["O", 0.41, 0.3751, 0.3977], ["O", 0.7026, 0.3196, 0.5686], ["O", 0.8811, 0.3028, 0.1496], ["O", 0.1853, 0.8253, 0.2068], ["O", 0.4984, 0.4592, 0.018], ["O", 0.4777, 0.672, 0.3375], ["O", 0.8176, 0.8822, 0.9626], ["O", 0.6035, 0.326, 0.3703], ["P", 0.4851, 0.5124, 0.1341], ["O", 0.2995, 0.537, 0.902], ["O", 0.0124, 0.866, 0.9244], ["P", 0.8758, 0.6689, 0.406], ["P", 0.2493, 0.5839, 0.139], ["P", 0.7142, 0.2944, 0.436], ["O", 0.5301, 0.6455, 0.9187], ["O", 0.054, 0.0299, 0.3777], ["O", 0.8322, 0.7701, 0.4547], ["O", 0.7096, 0.4367, 0.1562], ["O", 0.1948, 0.5925, 0.4882], ["O", 0.5731, 0.6221, 0.1533], ["P", 0.6181, 0.7481, 0.1767], ["P", 0.9212, 0.6517, 0.1642], ["P", 0.5199, 0.4196, 0.3728], ["O", 0.5193, 0.8135, 0.14], ["O", 0.1535, 0.5215, 0.0638], ["O", 0.3599, 0.0784, 0.6952], ["O", 0.8797, 0.3619, 0.7088], ["O", 0.0409, 0.6547, 0.2101], ["O", 0.69, 0.1591, 0.4254], ["O", 0.1744, 0.0239, 0.9361], ["O", 0.9996, 0.6623, 0.4233], ["O", 0.3611, 0.9118, 0.1335], ["O", 0.7003, 0.774, 0.0856], ["P", 0.2546, 0.8196, 0.1134], ["P", 0.1342, 0.8985, 0.8896], ["Hf", 0.9755, 0.514, 0.7325], ["O", 0.0547, 0.2166, 0.4941], ["O", 0.0476, 0.3931, 0.2995], ["O", 0.1178, 0.619, 0.8105], ["O", 0.365, 0.5333, 0.138], ["O", 0.516, 0.4411, 0.2337], ["O", 0.072, 0.2657, 0.1242], ["O", 0.459, 0.8776, 0.3296], ["P", 0.5498, 0.53, 0.904], ["P", 0.8141, 0.2556, 0.0227], ["O", 0.2075, 0.2323, 0.3696], ["O", 0.8379, 0.5823, 0.7981], ["P", 0.4822, 0.9189, 0.2111], ["O", 0.8571, 0.9249, 0.1875], ["P", 0.2072, 0.1441, 0.8919], ["O", 0.196, 0.3937, 0.5148], ["O", 0.8998, 0.7469, 0.0791], ["O", 0.1614, 0.0245, 0.5706], ["O", 0.3177, 0.1991, 0.9399], ["O", 0.8466, 0.6705, 0.257]]}, "run_times": ["r²SCAN and HSE06 on the channel's crystal in our DFT code (4 atoms): 11 s on 16 vCPUs (Intel Xeon).", "melt, quench and vibrations of the glass with PET-MAD, 6 runs (107 atoms): 2,508 to 2,619 s each on 4 vCPUs (AMD EPYC).", "r²SCAN relaxation of the glass in our DFT code, 6 runs (107 atoms): 429 to 899 s each on 16 vCPUs (AMD EPYC, Intel Xeon).", "levels of the glass in our DFT code, once with HSE06 and twice with dielectric-dependent PBE0, 6 runs (107 atoms): 278 to 500 s each on 16 vCPUs (AMD EPYC, Intel Xeon).", "melt and quench of the insulator on the channel with PET-MAD, 10 runs (291 atoms): 682 to 1,903 s each on 16 vCPUs (AMD EPYC, Intel Xeon).", "r²SCAN relaxation of the stack in our DFT code, 10 runs (381 atoms): 729 to 1,370 s each on 16 vCPUs (AMD EPYC, Intel Xeon)."]}